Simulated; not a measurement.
{"formula": "Ca2CdSb2", "space_group": "Pnma", "property": "phonon spectrum", "method": {"name": "harmonic phonons by finite displacements in r²SCAN+rVV10", "program": "The DFT code for the forces and phonopy 4.13 for the interpolation, with our own scripts for the force constants and sums", "known_error": "In our tests of r²SCAN on insulators without moments, the highest optical frequency at Γ, without any longitudinal shift, was typically 1.3% from the measured one (91 crystals) and the entropy at 298 K 1.2% (62), with nine in ten within about 6 and 4%, but one soft polar mode was 30% too low."}, "notes": ["The force constants are from frozen waves at 8 distinct wavevectors, on a superlattice that is at least 9 Å across.", "The LO–TO splitting is from Born charges and ε∞ found by perturbation theory with r²SCAN.", "The optical frequencies at Γ are without the shift of the longitudinal modes.", "On a superlattice under 10 Å across the displacements may be off by 5% or more, since it has few of the long waves on which they rest.", "The sums over the modes are given whether or not the crystal survives to each temperature, and leave out anharmonicity and thermal expansion.", "An instability between the calculated wavevectors could be missed, as could a weak one to a uniform strain.", "The Debye temperature is that of a Debye spectrum with the same mean frequency, and can lie far from the usual one, which rests on the sound waves.", "The dispersion's lines are in the reciprocal axes of the conventional cell, and run from Γ up to the wave that doubles the primitive cell. A point with * is interpolated, which is least sure for the lowest branches, and can make a real mode imaginary. At ζ = 0 the longitudinal modes have their shift for that direction. On a superlattice under 10 Å across, a low mode with * can be off by half or more, as one was in our test of HfVGe.", "Wavevectors q are in the reciprocal axes of the conventional cell.", "The values leave out spin–orbit coupling.", "The remaining notes are on the crystal's structure and ground state.", "Without spin–orbit coupling, a narrow gap in r²SCAN+rVV10 of a compound of Sb, Te, Hg or Tl can be too wide as well as too narrow.", "With spin–orbit coupling a gap in r²SCAN+rVV10 is usually too narrow, so it needn't be nearer the real one than the gap without."], "caution": "The crystal's structure or ground state is in some doubt; see the notes after the results.", "structure": {"cell": {"a": 7.263, "b": 4.609, "c": 17.493}, "sites": [["Ca", "4c", 0.0365, 0.25, 0.2273], ["Ca", "4c", 0.2242, 0.25, 0.4466], ["Cd", "4c", 0.1359, 0.25, 0.6513], ["Sb", "4c", 0.2455, 0.25, 0.071], ["Sb", "4c", 0.2436, 0.25, 0.8166]], "relaxed_in": "r²SCAN+rVV10", "starting_structure": "a measured one from the Crystallography Open Database"}, "values": {"has_imaginary_modes": false, "highest_frequency_cm-1": 238, "optical_frequencies_at_gamma_cm-1": [27, 46, 49, 51, 51, 52, 55, 56, 60, 62, 62, 62, 71, 73, 73, 75, 83, 83, 85, 93, 97, 99, 100, 101, 115, 119, 121, 123, 124, 126, 128, 129, 137, 139, 139, 146, 146, 162, 162, 163, 165, 168, 168, 170, 170, 171, 180, 181, 182, 183, 190, 190, 191, 196, 212, 234, 236], "highest_longitudinal_frequency_at_gamma_cm-1": 238, "frequencies_at_zone_boundary_cm-1": {"q = (0, 0, 1/2)": [18, 18, 26, 26, 36, 36, 52, 52, 54, 54, 58, 58, 61, 61, 69, 69, 74, 74, 77, 77, 83, 83, 99, 99, 100, 100, 107, 107, 120, 120, 123, 123, 129, 129, 132, 132, 139, 139, 146, 146, 163, 163, 166, 166, 170, 170, 170, 170, 180, 180, 182, 182, 190, 190, 190, 190, 209, 209, 236, 236], "q = (1/2, 0, 1/2)": [26, 26, 46, 46, 49, 49, 54, 54, 55, 55, 57, 57, 71, 71, 73, 73, 85, 85, 85, 85, 88, 88, 88, 88, 100, 100, 106, 106, 118, 118, 125, 125, 134, 134, 136, 136, 136, 136, 139, 139, 165, 165, 165, 165, 172, 172, 172, 172, 181, 181, 182, 182, 184, 184, 197, 197, 216, 216, 220, 220], "q = (1/2, 0, 0)": [30, 30, 39, 39, 47, 47, 52, 52, 58, 58, 63, 63, 71, 71, 74, 74, 81, 81, 86, 86, 89, 89, 91, 91, 98, 98, 105, 105, 117, 117, 126, 126, 132, 132, 137, 137, 138, 138, 139, 139, 163, 163, 167, 167, 168, 168, 176, 176, 180, 180, 182, 182, 183, 183, 197, 197, 216, 216, 220, 220], "q = (1/2, 1/2, 0)": [40, 40, 40, 40, 56, 56, 56, 56, 63, 63, 63, 63, 72, 72, 72, 72, 82, 82, 82, 82, 104, 104, 104, 104, 114, 114, 114, 114, 128, 128, 128, 128, 131, 131, 131, 131, 138, 138, 138, 138, 166, 166, 166, 166, 172, 172, 172, 172, 183, 183, 183, 183, 193, 193, 193, 193, 197, 197, 197, 197], "q = (1/2, 1/2, 1/2)": [41, 41, 41, 41, 56, 56, 56, 56, 62, 62, 62, 62, 73, 73, 73, 73, 83, 83, 83, 83, 103, 103, 103, 103, 114, 114, 114, 114, 127, 127, 127, 127, 132, 132, 132, 132, 138, 138, 138, 138, 166, 166, 166, 166, 172, 172, 172, 172, 182, 182, 182, 182, 193, 193, 193, 193, 197, 197, 197, 197], "q = (0, 1/2, 0)": [46, 46, 50, 50, 55, 55, 56, 56, 62, 62, 66, 66, 66, 66, 72, 72, 72, 72, 84, 84, 98, 98, 103, 103, 108, 108, 117, 117, 117, 117, 124, 124, 128, 128, 137, 137, 139, 139, 141, 141, 159, 159, 163, 163, 166, 166, 169, 169, 175, 175, 177, 177, 187, 187, 192, 192, 210, 210, 216, 216], "q = (0, 1/2, 1/2)": [46, 46, 49, 49, 57, 57, 58, 58, 59, 59, 65, 65, 71, 71, 73, 73, 73, 73, 79, 79, 101, 101, 103, 103, 107, 107, 115, 115, 120, 120, 124, 124, 126, 126, 139, 139, 140, 140, 140, 140, 159, 159, 162, 162, 166, 166, 170, 170, 175, 175, 177, 177, 188, 188, 190, 190, 210, 210, 216, 216]}, "dispersion_cm-1": {"(ζ, 0, 0)": {"ζ = 0": [0, 0, 0, 27, 46, 51, 51, 52, 55, 56, 60, 62, 62, 62, 71, 73, 73, 75, 75, 83, 83, 85, 93, 97, 99, 100, 101, 115, 120, 121, 124, 126, 128, 129, 133, 137, 139, 139, 146, 146, 162, 162, 163, 165, 168, 168, 170, 171, 176, 179, 182, 183, 190, 190, 191, 191, 196, 213, 234, 236], "ζ = 1/4*": [22, 27, 31, 35, 42, 50, 51, 52, 53, 60, 61, 62, 62, 71, 72, 72, 76, 79, 81, 86, 87, 87, 93, 94, 97, 98, 103, 112, 115, 124, 125, 126, 128, 129, 135, 136, 138, 138, 144, 145, 162, 163, 164, 167, 167, 170, 172, 175, 175, 179, 179, 187, 187, 189, 189, 198, 200, 213, 230, 231], "ζ = 1/2": [30, 30, 39, 39, 47, 47, 52, 52, 58, 58, 63, 63, 71, 71, 74, 74, 81, 81, 86, 86, 89, 89, 91, 91, 98, 98, 105, 105, 117, 117, 126, 126, 132, 132, 137, 137, 138, 138, 139, 139, 163, 163, 167, 167, 168, 168, 176, 176, 180, 180, 182, 182, 183, 183, 197, 197, 216, 216, 220, 220]}, "(0, ζ, 0)": {"ζ = 0": [0, 0, 0, 27, 46, 49, 51, 51, 52, 55, 56, 60, 62, 62, 62, 71, 73, 73, 75, 83, 83, 85, 93, 97, 99, 100, 101, 115, 119, 121, 123, 124, 126, 128, 129, 137, 139, 139, 146, 146, 162, 162, 163, 165, 168, 170, 170, 171, 177, 179, 181, 182, 183, 190, 191, 196, 212, 220, 234, 236], "ζ = 1/4*": [39, 40, 43, 46, 47, 48, 51, 53, 53, 59, 60, 60, 69, 70, 71, 72, 73, 79, 81, 88, 92, 96, 97, 97, 104, 109, 110, 114, 116, 117, 119, 121, 126, 127, 128, 130, 139, 141, 144, 150, 156, 161, 165, 166, 169, 169, 171, 174, 176, 177, 180, 181, 181, 186, 192, 194, 204, 217, 225, 226], "ζ = 1/2": [46, 46, 50, 50, 55, 55, 56, 56, 62, 62, 66, 66, 66, 66, 72, 72, 72, 72, 84, 84, 98, 98, 103, 103, 108, 108, 117, 117, 117, 117, 124, 124, 128, 128, 137, 137, 139, 139, 141, 141, 159, 159, 163, 163, 166, 166, 169, 169, 175, 175, 177, 177, 187, 187, 192, 192, 210, 210, 216, 216]}, "(0, 0, ζ)": {"ζ = 0": [0, 0, 0, 27, 46, 49, 51, 51, 52, 55, 56, 60, 62, 62, 62, 71, 73, 73, 75, 83, 83, 85, 93, 97, 99, 100, 101, 116, 119, 121, 123, 124, 127, 128, 129, 137, 139, 139, 146, 146, 162, 163, 165, 168, 168, 170, 170, 171, 179, 181, 182, 183, 190, 190, 190, 191, 206, 212, 234, 238], "ζ = 1/4*": [9, 13, 19, 24, 38, 49, 51, 52, 53, 55, 56, 57, 62, 62, 65, 72, 72, 73, 75, 82, 83, 83, 96, 100, 100, 100, 101, 114, 119, 120, 123, 123, 128, 129, 129, 135, 139, 139, 146, 146, 162, 164, 164, 167, 169, 170, 170, 171, 180, 180, 182, 183, 190, 190, 190, 191, 207, 211, 235, 237], "ζ = 1/2": [18, 18, 26, 26, 36, 36, 52, 52, 54, 54, 58, 58, 61, 61, 69, 69, 74, 74, 77, 77, 83, 83, 99, 99, 100, 100, 107, 107, 120, 120, 123, 123, 129, 129, 132, 132, 139, 139, 146, 146, 163, 163, 166, 166, 170, 170, 170, 170, 180, 180, 182, 182, 190, 190, 190, 190, 209, 209, 236, 236]}}, "density_of_states": {"bin_width_cm-1": 20, "percent_of_modes": [0, 3, 12, 14, 9, 10, 14, 5, 16, 11, 5, 2]}, "mean_frequency_cm-1": 121, "mean_frequency_by_element_cm-1": {"Ca": 151, "Cd": 96, "Sb": 104}, "debye_temperature_of_the_mean_frequency_K": 233, "widest_gap_cm-1": 0, "zero_point_energy_meV_per_atom": 22.5, "vibrational_free_energy_meV_per_atom": {"50 K": 21, "100 K": 15, "200 K": -11, "298 K": -49, "600 K": -209, "1000 K": -481}, "vibrational_entropy_J_per_K_mol_atoms": {"50 K": 6.7, "100 K": 17.3, "200 K": 32.2, "298 K": 41.6, "600 K": 58.8, "1000 K": 71.4}, "isochoric_heat_capacity_J_per_K_mol_atoms": {"50 K": 11.1, "100 K": 19.1, "200 K": 23.2, "298 K": 24.1, "600 K": 24.7, "1000 K": 24.9}, "isochoric_specific_heat_at_298_K_J_per_g_K": 0.277, "mean_on_site_force_constant_N_per_m": {"Ca": 60, "Cd": 74, "Sb": 92}, "rms_displacement_along_one_axis_at_298_K_Å": {"Ca": 0.131, "Cd": 0.118, "Sb": 0.108}, "rms_displacement_along_one_axis_at_0_K_Å": {"Ca": 0.059, "Cd": 0.044, "Sb": 0.041}, "rms_displacement_by_axis_at_298_K_Å": {"Ca": {"a": 0.164, "b": 0.108, "c": 0.115}, "Cd": {"a": 0.127, "b": 0.108, "c": 0.119}, "Sb": {"a": 0.127, "b": 0.091, "c": 0.101}}}, "ground_state": {"method": "r²SCAN+rVV10", "program": "dft", "energy_above_hull_meV_per_atom": 0, "magnetic_order": "none"}, "notes_on_the_results": {"notes": ["The zone's boundary is listed only where a wave doubles the cell. The softest mode there has 57% of its kinetic energy on Sb, 28% on Cd and 15% on Ca, and moves the atoms mostly along a.", "The spectrum has no gap wider than 6 cm⁻¹.", "The remaining notes are on the crystal's structure and ground state.", "The ground state's band edges weren't searched for again with spin–orbit coupling, so its gap with that may be too wide."]}, "run_times": {"this_property": ["r²SCAN+rVV10 single point, 83 runs: from 12 s (20 atoms, 96 k-points) to 4.7 min (40 atoms, 48 k-points) on 16 vCPUs, summing to 95 min.", "r²SCAN DFPT permittivity and Born charges with their ground state (20 atoms, 80 k-points, further k-points of its own for the field's response): 10 s on one H100 GPU.", "phonopy, phonon spectrum and thermal properties from given force constants (20 atoms): 4 s on 4 vCPUs (AMD EPYC).", "phonopy, phonon density of states from given force constants (20 atoms): 2 s on 4 vCPUs (AMD EPYC).", "phonopy, phonon dispersion from given force constants (20 atoms): 2 s on 4 vCPUs (AMD EPYC).", "Together these used 25 vCPU-hours and 10 s of an H100."]}}